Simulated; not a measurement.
{"formula": "AgAu5Bi", "space_group": "P4/mmm", "property": "Bader charges", "method": {"name": "r²SCAN, with Bader's analysis of the density", "program": "our DFT code", "known_error": "In our tests on over 100 crystals, our DFT code's and VASP's mean charges of an element differed by 0.01 e in the median, and by about 0.3 e at most, in perchlorates, where our DFT code's match a calculation with all the electrons."}, "notes": ["Sites are numbered by element in the order of the structure's list, and are given only where an element's atoms differ by 0.05 e or more.", "A Bader charge is not an oxidation state: in a salt it's usually smaller, and in an alloy it also counts how the atoms share the space.", "Our own script averages the atoms' charges, and gives any maximum of the density on a bond between two like atoms of a non-metal or metalloid to those atoms.", "Electrons between the atoms, as in an electride, count as an atom's unless the density has a maximum there.", "The values leave out spin–orbit coupling."], "structure": {"cell": {"a": 4.05, "c": 8.694}, "sites": [["Ag", "1a", 0, 0, 0], ["Au", "1c", 0.5, 0.5, 0], ["Au", "4i", 0, 0.5, 0.2437], ["Bi", "1d", 0.5, 0.5, 0.5]], "relaxed_in": "r²SCAN", "starting_structure": "a calculated one from the Alexandria database"}, "values": {"mean_charges_e": {"Ag": 0.31, "Au": -0.19, "Bi": 0.66}, "charges_of_unlike_sites_e": {"Au1": -0.11, "Au2": -0.22}, "mean_basin_volumes_Å3": {"Ag": 15.1, "Au": 20.3, "Bi": 25.9}}, "ground_state": {"method": "r²SCAN", "program": "our DFT code", "energy_above_hull_meV_per_atom": 63, "magnetic_order": "none"}, "run_times": {"this_property": ["Our DFT code, r²SCAN single point with Bader charges (7 atoms, 576 k-points): 37 s on 4 vCPUs (Intel Xeon)."]}}